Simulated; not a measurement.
{"material": "amorphous Ta₅₂Zr₄₈ oxide", "family": "amorphous high-κ oxides", "design": {"base": "Ta", "second": "Zr", "second_percent": 48, "third": null, "third_percent": 0, "fourth": null, "fourth_percent": 0, "nitrogen": 0}, "nominal_atomic_percent": {"O": 69.33, "Ta": 15.95, "Zr": 14.72}, "method": "The learned potential PET-MAD-S 1.6 cooled 6 melts of about 100 atoms (starting temperature 4000 to 4500 K) at 88 to 99 K/ps, with its pressure corrected to DFT's, to 45% of their starting temperature, and then to 300 K in a few ps. r²SCAN+rVV10 then relaxed each glass's atoms and volume at 0 K. Springs kept the hot anions from pairing. So fast a quench leaves more disorder than a real glass has, and the composition may really crystallise or unmix. VASP then calculated the cells in r²SCAN+rVV10 at one k-point, without spin. A cell counts as relaxed if no force is over 0.15 eV/Å. A learned potential proposes how the ions follow a strain or a field, and directions in which it slides are pinned. That can leave one cell's modulus a fifth too high. The moduli are Voigt's averages, an upper bound. Neighbours are counted within 1.32 times the cation's usual distance to its three nearest anions, and their means are over the cations. The mean bond length averages each kind of bond's median. The formation energy is from the elements' crystals and molecules, whose runs had their own cutoff and k-meshes, with no correction. The electrons' responses are plain r²SCAN's. The spectrum is of independent electrons on a finer mesh, with the empty bands raised by HSE06's shift. Tauc's line is fitted where α is 30,000 to 200,000 per cm, and no gap is given where it ends well below the cells' lowest transitions. The index is at 633 nm, from ε∞ in a finite field, with that spectrum's dispersion.", "check_against_measurements": {"summary": "Against measurements on dense films and bulk glasses of oxides and oxynitrides, this method's mean error, and its root-mean-square error in a change, were: density 1% low and 5% (45 cases); Young's modulus 18% low and 21% (29 cases); index 1% high and 3% (34 cases); dielectric constant κ 3% low and 37% (76 cases); Tauc gap 13% low and 23% (31 cases, and 1 with no value). Over amorphous materials of all sorts, they were 1% high and 2% for 50 bond lengths, and 1% high and 13% for 53 coordination numbers. No formation energy or thermal conductivity was compared.", "properties": {"density": {"bar": "met", "least_change_taken_as_resolved": "12%"}, "Young's modulus": {"bar": "missed, with an error in a change of 21% (23% among films), against a bar of 11% and 64% for predicting no change", "least_change_taken_as_resolved": "26%"}, "refractive index": {"bar": "missed, with an error in a change of 4.1% among films, against a bar of 3.5% and 19% for predicting no change", "least_change_taken_as_resolved": "7%"}, "dielectric constant κ": {"bar": "missed, with an error in a change of 37% (45% among films), against a bar of 15% and 90% for predicting no change", "least_change_taken_as_resolved": "57%"}, "Tauc gap": {"bar": "missed, with an error in a change of 23%, against a bar of 9% and 39% for predicting no change", "least_change_taken_as_resolved": "26%"}, "mean bond length": {"bar": "missed, with an error in a change of 2.7% among films, against a bar of 2% and 22% for predicting no change", "least_change_taken_as_resolved": "4%"}, "mean coordination number": {"bar": "missed, with an error in a change of 13% (15% among films), against a bar of 10% and 69% for predicting no change", "least_change_taken_as_resolved": "17%"}}}, "known_limit": "In the comparison with measurements, five of nine films with much La or Zr had a calculated κ of 1.6 to 1.8 times the measured one, though two of LaLuO₃ had a third too little. So a rise in κ that comes from adding either may not be real.", "density_g_per_cm3": {"mean": 6.84, "standard_error": 0.053, "cells": 6}, "youngs_modulus_gpa": {"mean": 111.139, "standard_error": 6.007, "cells": 6}, "refractive_index": {"mean": 2.157, "standard_error": 0.014, "cells": 4}, "static_dielectric_constant": {"mean": 20.596, "standard_error": 0.606, "cells": 4}, "tauc_gap_ev": {"mean": 4.784, "standard_error": 0.064, "cells": 4}, "mean_coordination": {"mean": 6.141, "standard_error": 0.053, "cells": 6}, "mean_bond_length_angstrom": {"mean": 2.051, "standard_error": 0.003, "cells": 6}, "formation_energy_ev_per_atom": {"mean": -3.31, "standard_error": 0.006, "cells": 6}, "reuss_lower_bound_on_youngs_modulus_gpa": 94.889, "neighbours": {"O": {"Ta": {"number": 1.325, "median_distance_angstrom": 1.964}, "Zr": {"number": 1.392, "median_distance_angstrom": 2.133}}, "Ta": {"O": {"number": 5.771, "median_distance_angstrom": 1.964}}, "Zr": {"O": {"number": 6.539, "median_distance_angstrom": 2.133}}}, "spectrum": {"note": "Near and below the gap it includes the defect states that so fast a quench leaves.", "photon_energy_ev": [3.8, 4.3, 4.8, 5.3, 5.8, 6.3, 6.8, 7.3, 7.8], "epsilon_2": [0.0, 0.0, 0.029, 0.594, 2.152, 4.193, 5.526, 6.006, 5.733]}, "notes_on_the_results": {"remarks": ["HSE06's highest filled and lowest empty levels at Γ, which may be a defect's, lie 4.88, 4.71, 4.65, 4.75 eV apart in the cells. It puts the six levels on each side of the gap 1.08 eV further apart, on average, than r²SCAN does.", "Tauc's line is fitted to the cells' mean r²SCAN spectrum of independent electrons, raised by that much, where α is 30,000 to 200,000 cm⁻¹. α first reaches 10,000 cm⁻¹ at 4.95 eV and 100,000 cm⁻¹ at 5.50 eV.", "The cells' own indices are 2.122, 2.152, 2.162, 2.190, and those cells' mean density is 6.847 g/cm³."]}, "run_times": ["melt and quench on the learned potential PET-MAD-S 1.6 (with VASP's single points, to correct its pressure), 5 runs (101 atoms): 7,690 to 8,690 s each on 4 vCPUs (AMD EPYC).", "r²SCAN+rVV10 relaxation in VASP, 6 runs (98 to 101 atoms): 321 to 1,819 s each on 16 vCPUs (AMD EPYC, Intel Xeon).", "r²SCAN response to a field in VASP, 4 runs (98 to 101 atoms): 997 to 5,003 s each on 16 vCPUs (AMD EPYC, Intel Xeon).", "r²SCAN+rVV10 force constants in VASP, 4 runs (98 to 101 atoms): 647 to 770 s each on 16 vCPUs (AMD EPYC).", "r²SCAN+rVV10 elastic constants in VASP, 6 runs (98 to 101 atoms): 708 to 1,692 s each on 16 vCPUs (AMD EPYC, Intel Xeon).", "HSE06 levels in VASP, 4 runs (98 to 101 atoms): 183 to 299 s each on 16 vCPUs (AMD EPYC, Intel Xeon).", "r²SCAN optical spectrum in VASP, 4 runs (98 to 101 atoms): 492 to 1,170 s each on 16 vCPUs (AMD EPYC).", "melt and quench on the learned potential PET-MAD-S 1.6 (98 atoms): 4,471 s on 4 vCPUs (Intel Xeon)."]}